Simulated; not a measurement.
{"step": "Cu(hfac)(cod)* → Cu(hfac)* + cod*", "covered_by": "Al*, 29 in the cell, or 15.9 a nm²", "abbreviations": {"cod": "1,5-cyclooctadiene, C8H12", "hfac": "hexafluoroacetylacetonate, C5HO2F6"}, "face": "θ-CuAl₂(001)", "about": "Part of a network of reactions for the thermal atomic layer deposition of CuAl2 on itself. The slab was cut from the crystal at rev-vdW-DF2's lattice (a = 6.044, c = 4.870 Å), and is 7.1 Å thick, with its lowest 55% of atoms held and Al outermost. In rev-vdW-DF2 it had the lowest surface energy of 29 endings of 9 low-index faces that aren't polar, each in its smallest cell, at chemical potentials midway between those of the film's equilibria with its two neighbouring solids. In rev-vdW-DF2's tests of this slab with Cl, CO and an adatom, a finer k-mesh than the energies' moved an energy of adsorption by up to 0.07 eV (5.8%), a wider cell (where the site was the same) by 0.02 eV (1.8%), and more held layers by 0.10 eV (8.0%), where the percentages are of those energies' mean size. The film is taken to be this form of the crystal, though it may grow in another, or be amorphous.", "method": "Plane-wave PAW DFT in our DFT code. rev-vdW-DF2 made the structures and vibrations, from starts that learned potentials proposed, and r²SCAN+rVV10, optB88-vdW and RPBE are single points on those structures. optB88-vdW is close kin to rev-vdW-DF2, so their agreement shows little. RPBE has no dispersion, so it binds large fragments too weakly, to the slab and to each other. A star marks what is adsorbed. Energies are electronic, with no zero-point energy unless they say so. PET-MAD ran with D3 dispersion. The slab is Al80Cu30, with its lowest 60 atoms held, in a cell of 1.83 nm² by 30 Å, with a dipole correction. Its k-mesh is 2×2 shifted for structures and 3×3 for energies, which are extrapolated from a Gaussian smearing of 0.2 eV. Each energy had a search for lower electronic states. rev-vdW-DF2's also tested for a magnet, and the other methods have spin only where it found one. In a bond or a structure the slab's atoms are marked (s) and the layer's (l), and z is from the slab's highest atom under the layer alone. Atoms count as bonded within 1.22 times the sum of their covalent radii plus 0.1 Å, and hollows of different stacking aren't told apart. Wavenumbers are with the slab held still, so by the reduced mass the stretch of a bond to one of its atoms is too low, by up to about half where that atom is much the lighter. The layer is held still too, so the stretch of a heavy atom's bond to one of its light atoms can be several times too low. The layer serves as the surface. Its atoms stay near their places in the lowest arrangement found in which all touch the slab, and none of the slab's moves by over about 1.8 Å. Each energy is taken against that layer alone. Whatever the equation names is added to the whole layer. Whether such a layer would form, or last at a process's temperature, isn't tested here. Each reactant and product is at its lowest found, in a cell of its own with the whole layer. But Cu(hfac)(cod)* was sought by landing the free molecule, so a lower form may lie behind a barrier. A path may pass through such a form, and the values still count from the given one.", "the_layer_alone_in_rev-vdW-DF2": {"copies_by_their_bonds": {"Al to 4 Al and 1 Cu": 9, "Al to 2 Al": 7, "Al to 1 Al": 7, "no bond to the slab": 3, "Al to 3 Al": 2, "Al to 3 Al and 1 Cu": 1}, "contacts_of_bonding_length_between_copies": {"Al–Al": 73}}, "search": "The learned potential PET-MAD began 32 scans, and refined the lowest. DFT tried 1 of its lowest paths, and a lower one may exist. Moves between sites are taken to be faster than the step.", "known_errors": ["Against 15 barriers of small molecules on Ru, Rh, Ir and NiAl, derived from measurements (three are those of functionals that match molecular beams, one of them RPBE), the mean absolute error was 0.41 eV (46% of the mean size) in rev-vdW-DF2, 0.50 (55%) in r²SCAN+rVV10, 0.35 (39%) in optB88-vdW and 0.16 (18%) in RPBE. On average rev-vdW-DF2 put the 7 from the gas 0.56 eV (77%) too low, the 5 splittings on the surface 0.29 eV (31%) too low and the 3 recombinations 0.28 eV (22%) too high. In rev-vdW-DF2, 29 differences between them of over 0.2 eV (0.87 on average) were 58% off, and 86% had the right sign. So rev-vdW-DF2 missed our pass mark (0.2 eV and 25%, with differences under 50% off and 85% right in sign). RPBE met it. Trends between faces are barely tested. No measured case had a halogen, a precursor or a large ligand, or was on Mo or a silicide.", "In all 26 whole reactions that were checked against tabulated enthalpies (of metal halides, carbonyls and RuO₄), all four methods put the way from the gaseous precursor to the film too far uphill, by a mean 1.6 to 1.9 eV a molecule (47% to 57% of the mean size). Their spread doesn't show this error, and how it's shared among the steps is unknown.", "That check is of clean faces. Among spectators only two values were checked, water's binding among O on Ru and CO's barrier to burning among O on Rh (with 0.44 of a layer, against the measured 0.5), and the mean absolute error was 0.18 eV (20% of the mean size) in rev-vdW-DF2, 0.33 (37%) in r²SCAN+rVV10, 0.18 (21%) in optB88-vdW and 0.27 (30%) in RPBE. These are too few for a pass.", "A lower arrangement may exist. A fragment that is no step's reactant has seldom had such a start.", "Of 161 random states and tops on covered faces, a search twice as long from another seed found one lower by over 0.1 eV for 29 (18%), by 1.12 eV at most, and only a higher one for 25. It found one for 1 of the 2 that had none.", "In 14 random cases with no spin in the narrower cells, VASP's r²SCAN+rVV10 gave the saddles' heights over their two ends within 0.008 eV of this program's on average (1.0% of their mean size), and 0.04 eV at worst."], "outcome": "The top is a saddle that was converged on DFT's forces, with a negative curvature along its mode. DFT relaxations from its two sides gave the structures before and after it. Those could stop at 0.05 eV/Å, so either may be a shelf and no true minimum.", "top_above_the_reactants_eV": {"covered": {"rev-vdW-DF2": 0.56, "r²SCAN+rVV10": 0.55, "optB88-vdW": 0.57, "RPBE": 0.62, "range": "0.07 eV, 12% of their mean size (0.02 eV without RPBE)"}}, "top_above_the_free_molecule_eV": {"covered": {"rev-vdW-DF2": -2.36, "r²SCAN+rVV10": -2.53, "optB88-vdW": -2.7, "RPBE": -0.25, "range": "2.45 eV, 125% of their mean size (0.34 eV without RPBE)", "signs": "agree"}, "clean": {"r²SCAN+rVV10": -2.39, "optB88-vdW": -2.69, "RPBE": -0.22}}, "rise_of_the_top_from_the_clean_face_eV": {"r²SCAN+rVV10": -0.15, "optB88-vdW": -0.01, "signs": "too near zero to tell"}, "rates": {"about": "By transition-state theory, at kT/h over the highest in free energy of the top and the two sides, with no tunnelling, diffusion or count of equivalent paths. Where two fragments meet, a constant is per site, and is to be multiplied by both coverages. The adsorbate's atoms vibrate harmonically on a rigid slab, with imaginary modes and those under 50 cm⁻¹ raised to that, which understates the entropy of what is loosely bound. They leave out the layer's own vibrations and the entropy of its arrangements. The products apart have no energy here, so no rise to them is counted.", "°C": [200, 300, 400], "forward": {"rev-vdW-DF2_zero_point_change_to_the_top_eV": -0.01, "rev-vdW-DF2_prefactor_over_the_top_at_300_°C_per_s": "5.8e+12", "log10_rate_constant_per_s": {"rev-vdW-DF2": [6.9, 7.9, 8.7], "r²SCAN+rVV10": [7.0, 8.1, 8.8], "optB88-vdW": [6.8, 7.9, 8.7], "RPBE": [6.3, 7.4, 8.3], "range": [0.7, 0.7, 0.5], "range_without_RPBE": [0.2, 0.2, 0.1]}}, "from_the_gas": {"about": "Of an ideal gas that is trapped at every collision, and then either leaves or takes this step, on 15 sites a nm².", "collisions_per_site_and_s_at_10_Pa": [4100.0, 3800.0, 3500.0], "log10_chance_per_collision": {"rev-vdW-DF2": [0.0, 0.0, 0.0], "r²SCAN+rVV10": [0.0, 0.0, 0.0], "optB88-vdW": [0.0, 0.0, 0.0], "RPBE": [-3.8, -4.1, -4.3], "range": [3.8, 4.1, 4.3], "range_without_RPBE": [0.0, 0.0, 0.0]}}}, "in_rev-vdW-DF2": {"apart": {"Cu(hfac)(cod)*": "Cu to 2 Al; O to 1 Al (×2); C to 1 Al"}, "along_the_path": {"before": {"eV_against_the_top_on_the_structures_mesh": -0.34, "parting_Cu1–C2_Å": 2.02, "bonded": "O to 1 Al (×2); C to 1 Al"}, "top": {"eV_against_the_top_on_the_structures_mesh": 0.0, "parting_Cu1–C2_Å": 2.45, "bonded": "Cu to 4 Al; O to 1 Al (×2); C to 1 Al"}, "after": {"eV_against_the_top_on_the_structures_mesh": 0.0, "parting_Cu1–C2_Å": 2.75, "bonded": "Cu to 4 Al; O to 1 Al (×2); C to 1 Al"}}, "at_the_top": {"bonds_to_the_slab_Å": {"Cu1–Al(l)": [2.45, 2.62, 2.65, 2.85], "O22–Al(l)": [1.8], "C23–Al(l)": [2.15], "O27–Al(l)": [1.83]}, "own_bonds_Å": {"C2–C4": 1.36, "C4–C6": 1.51, "C6–C9": 1.54, "C9–C12": 1.5, "C12–C14": 1.34, "C14–C16": 1.51, "C2–C19": 1.5, "C16–C19": 1.54, "O22–C23": 1.43, "C23–C24": 1.48, "C24–C26": 1.35, "Cu1–O27": 2.17, "C26–O27": 1.36, "C26–C28": 1.51, "C28–F29": 1.35, "C28–F30": 1.37, "C28–F31": 1.36, "C23–C32": 1.53, "C32–F33": 1.36, "C32–F34": 1.36, "C32–F35": 1.37}, "bader_charge_e": -2.44, "bader_charges_e": {"Cu1": -0.06, "C2": -0.11, "C4": -0.06, "C6": 0.05, "C9": 0.05, "C12": -0.04, "C14": -0.04, "C16": 0.06, "C19": 0.04, "O22": -1.27, "C23": 0.04, "C24": -0.01, "C26": 0.56, "O27": -1.34, "C28": 1.7, "F29": -0.63, "F30": -0.65, "F31": -0.63, "C32": 1.68, "F33": -0.63, "F34": -0.66, "F35": -0.65}, "work_function_eV": {"the_layer_alone": 4.29, "with_it": 4.37}, "wavenumbers_cm-1": "26 32 37 44 49 54 59 66 69 73 75 80 86 96 107 133 142 163 169 205 221 232 244 265 269 291 302 312 339 345 369 391 448 453 468 490 510 513 549 594 619 628 645 659 676 702 709 711 770 775 812 826 828 854 878 904 943 955 980 989 995 1000 1004 1025 1044 1060 1076 1092 1103 1137 1145 1169 1178 1202 1233 1242 1255 1274 1306 1311 1334 1341 1356 1384 1395 1404 1413 1433 1467 1605 1637 1675 2889 2906 2935 2941 2942 2949 2960 2978 2994 3005 3043 3071 3096"}}, "notes": ["The two faces' tops are bound in unlike ways, so their difference includes a change of path."], "doubts": ["Some of these results are doubtful; see the notes after them."], "notes_on_the_results": {"doubts": ["Cu(hfac)(cod)* moves an atom of the slab or the layer by 1.56 Å, so it doesn't simply lie on the face as that was cut.", "In rev-vdW-DF2 4 of 5 starts of Cu(hfac)(cod)* on the clean face didn't stay as they were. The lowest of those became Cu(cod)* + hfac*, 0.62 eV below the given state, which may be short-lived.", "On PET-MAD 19 of 112 starts of Cu(hfac)(cod)* on the clean face broke up, so it may split as it lands. Its state is only the lowest that stayed whole.", "On a rigid slab the saddle has no imaginary mode, so its lowest one is left out of the rates.", "The top moves an atom of the slab or the layer by 1.09 Å, so it doesn't simply lie on the face as that was cut."]}, "run_times": ["a search for a fragment's layers with the learned potential PET-MAD (140 atoms): 4,751 s on 16 vCPUs (AMD EPYC).", "anneals by molecular dynamics, and relaxations with a learned potential, and not DFT (139 atoms): 157 s on one shared H100.", "relaxations with a learned potential, and not DFT (139 atoms): 3 s on one shared H100.", "rev-vdW-DF2 relaxation of a slab in our DFT code, 5 runs (139 atoms): 76 to 296 s each on 16 vCPUs (AMD EPYC, Intel Xeon).", "rev-vdW-DF2 single point on a slab in our DFT code, with a search for lower electronic states, 2 runs (139 atoms): 48 to 547 s each on 16 vCPUs (AMD EPYC, Intel Xeon).", "a search for a fragment's poses with the learned potential PET-MAD (174 atoms): 3,572 s on 16 vCPUs (Intel Xeon).", "a search for a step's saddles with the learned potential PET-MAD (174 atoms): 3,612 s on 16 vCPUs (AMD EPYC).", "rev-vdW-DF2 search for a saddle and its ends in our DFT code, with the learned potential PET-MAD choosing the steps (174 atoms): 1,469 s on 16 vCPUs (Intel Xeon).", "a run of our DFT code that needed more memory, 2 runs (139 to 174 atoms): 275 to 433 s each on 16 vCPUs (AMD EPYC, Intel Xeon).", "rev-vdW-DF2 single point on a slab in our DFT code, with a search for lower electronic states, 2 runs (139 to 174 atoms): 211 to 282 s each on 32 vCPUs (Intel Xeon).", "r²SCAN+rVV10 single point on a slab in our DFT code, with a search for lower electronic states, 2 runs (139 to 174 atoms): 282 to 388 s each on 16 vCPUs (AMD EPYC, Intel Xeon).", "optB88-vdW single point on a slab in our DFT code, with a search for lower electronic states, 2 runs (139 to 174 atoms): 80 to 158 s each on 16 vCPUs (AMD EPYC, Intel Xeon).", "RPBE single point on a slab in our DFT code, with a search for lower electronic states, 2 runs (139 to 174 atoms): 110 to 186 s each on 16 vCPUs (AMD EPYC, Intel Xeon).", "rev-vdW-DF2 force constants of an adsorbate by finite differences in our DFT code, 6 runs (174 atoms): 1,106 to 2,838 s each on 16 vCPUs (AMD EPYC, Intel Xeon)."]}